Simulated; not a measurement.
{"formula": "AlSCl", "space_group": "C2/m", "property": "Bader charges", "method": {"name": "r²SCAN+rVV10, with Bader's analysis of the density", "program": "our DFT code", "known_error": "In our tests on over 100 crystals, our DFT code's and VASP's mean charges of an element differed by 0.01 e in the median, and by about 0.3 e at most, in perchlorates, where our DFT code's match a calculation with all the electrons."}, "notes": ["A Bader charge is not an oxidation state: in a salt it's usually smaller, and in an alloy it also counts how the atoms share the space.", "Our own script averages the atoms' charges, and gives any maximum of the density on a bond between two like atoms of a non-metal or metalloid to those atoms.", "The remaining notes are on the crystal's structure and ground state.", "The gap in r²SCAN+rVV10 is typically 20 to 30% too narrow, by our tests."], "structure": {"cell": {"a": 13.65, "b": 3.652, "c": 6.458, "beta": 118.11}, "sites": [["Al", "4i", 0.173, 0, 0.0444], ["S", "4i", 0.3645, 0, 0.1934], ["Cl", "4i", 0.1165, 0, 0.2957]], "relaxed_in": "r²SCAN+rVV10", "starting_structure": "a calculated one from the Open Quantum Materials Database"}, "values": {"mean_charges_e": {"Al": 2.38, "S": -1.56, "Cl": -0.82}, "mean_basin_volumes_Å3": {"Al": 5.0, "S": 33.2, "Cl": 32.8}}, "ground_state": {"method": "r²SCAN+rVV10", "program": "our DFT code", "energy_above_hull_meV_per_atom": 20, "magnetic_order": "none"}, "run_times": {"this_property": ["Our DFT code, r²SCAN+rVV10 single point with Bader charges (6 atoms, 288 k-points): 21 s on 4 vCPUs (Intel Xeon)."]}}